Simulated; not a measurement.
{"fragment": "Si2H6", "formula": "Si2H6", "covered_by": "CH2CHCH2*, 2 in the cell, or 1.7 a nm²", "face": "NiSi(111)", "about": "Part of a network of reactions for the thermal atomic layer deposition of NiSi on itself. The slab was cut from the crystal at rev-vdW-DF2's lattice (a = 5.156, b = 3.364, c = 5.600 Å), and is 8.2 Å thick, with its lowest 57% of atoms held and Ni and Si outermost. In rev-vdW-DF2 it had the lowest surface energy, by only 1 to 3%, of 39 endings of 9 low-index faces that aren't polar, each in its smallest cell, at chemical potentials midway between those of the film's equilibria with its two neighbouring solids. In rev-vdW-DF2's tests of this slab with Cl, CO and an adatom, a finer k-mesh than the energies' moved an energy of adsorption by up to 0.01 eV (0.8%), a wider cell (where the site was the same) by 0.009 eV (0.7%), and more held layers by 0.03 eV (2.3%), where the percentages are of those energies' mean size.", "method": "Plane-wave PAW DFT in our DFT code. rev-vdW-DF2 made the structures and vibrations, from starts that learned potentials proposed, and r²SCAN+rVV10, optB88-vdW and RPBE are single points on those structures. optB88-vdW is close kin to rev-vdW-DF2, so their agreement shows little. RPBE has no dispersion, so it binds large fragments too weakly, to the slab and to each other. A star marks what is adsorbed. Energies are electronic, with no zero-point energy unless they say so. PET-MAD ran with D3 dispersion. The slab is Ni42Si48, with its lowest 51 atoms held, in a cell of 1.16 nm² by 27.5 Å, with a dipole correction. Its k-mesh is 2×2 shifted for structures and 3×3 shifted for energies, which are extrapolated from a Gaussian smearing of 0.2 eV. Each energy had a search for lower electronic states. rev-vdW-DF2's also tested for a magnet, and the other methods have spin only where it found one. In a bond or a structure the slab's atoms are marked (s) and the layer's (l), and z is from the slab's highest atom under the layer alone. Atoms count as bonded within 1.22 times the sum of their covalent radii plus 0.1 Å, and hollows of different stacking aren't told apart. Wavenumbers are with the slab held still, so by the reduced mass the stretch of a bond to one of its atoms is too low, by up to about half where that atom is much the lighter. The layer is held still too, so the stretch of a heavy atom's bond to one of its light atoms can be several times too low. The layer's copies are spectators, and whatever the equation names is added to them. Every structure has that same count, which stay whole on the slab but are arranged anew, and its energy is taken against the layer alone, as its own search arranged it, which needn't be the lowest way. What is added can squeeze the spectators into the rest of a small cell, which can cost more than on a wide face at this coverage. Only a metal atom that is added, bare or in a complex, may bond to spectators, and not if one of its ligands is their like. Any other bond to one counts as another species, and so as another step. Whether such a layer would form, or last at a process's temperature, isn't tested here.", "the_layer_alone_in_rev-vdW-DF2": {"copies_by_their_bonds": {"C to 1 Si (×3)": 2}}, "known_errors": ["Against 9 binding energies of H, O and small molecules on Ru, Rh and Ir, derived from measurements, the mean absolute error was 0.33 eV (29% of the mean size) in rev-vdW-DF2, 0.49 (43%) in r²SCAN+rVV10, 0.33 (29%) in optB88-vdW and 0.29 (25%) in RPBE. In rev-vdW-DF2, all of them were too strong. RPBE's error is mostly that of NH₃ and two alkanes, which it binds too weakly or not at all. In rev-vdW-DF2, 7 differences between them of over 0.2 eV (0.61 on average) were 25% off, and 100% had the right sign. So rev-vdW-DF2 missed our pass mark (0.2 eV and 25%, with differences under 50% off and 85% right in sign). Trends between faces are barely tested. No measured case had a halogen, a precursor or a large ligand, or was on Mo or a compound.", "That check is of clean faces. Among spectators only two values were checked, water's binding among O on Ru and CO's barrier to burning among O on Rh (with 0.44 of a layer, against the measured 0.5), and the mean absolute error was 0.18 eV (20% of the mean size) in rev-vdW-DF2, 0.33 (37%) in r²SCAN+rVV10, 0.18 (21%) in optB88-vdW and 0.27 (30%) in RPBE. These are too few for a pass.", "A lower arrangement may exist. A fragment that is no step's reactant has seldom had such a start.", "Of 161 random states and tops on covered faces, a search twice as long from another seed found one lower by over 0.1 eV for 29 (18%), by 1.12 eV at most, and only a higher one for 25. It found one for 1 of the 2 that had none.", "In 14 random cases with no spin in the narrower cells, VASP's r²SCAN+rVV10 gave the saddles' heights over their two ends within 0.008 eV of this program's on average (1.0% of their mean size), and 0.04 eV at worst."], "search": "The learned potential PET-MAD relaxed 56 starts, and then 32 changes to the lowest. The starts brought the free molecule down onto the layer or into a hole in it, or took its poses from the clean face, so a lower form may lie behind a barrier. Some were set aside, as it broke up (6 starts). Another learned potential relaxed the lowest again. DFT relaxed 6 of the proposed structures.", "reaction": "Si2H6(g) → Si2H6*", "its_energy_eV": {"covered": {"rev-vdW-DF2": -0.48, "r²SCAN+rVV10": -0.47, "optB88-vdW": -0.57, "RPBE": 0.25, "range": "0.82 eV, 185% of their mean size (0.10 eV without RPBE)", "signs": "differ, but only by RPBE's"}, "clean": {"rev-vdW-DF2": -0.45, "r²SCAN+rVV10": -0.6, "optB88-vdW": -0.31, "RPBE": 0.38}}, "rise_from_the_clean_face_eV": {"rev-vdW-DF2": -0.03, "r²SCAN+rVV10": 0.13, "optB88-vdW": -0.26, "RPBE": -0.12, "range": "0.39 eV, 289% of their mean size (0.39 eV without RPBE)", "signs": "differ"}, "entrance": "PET-MAD pressed the molecule through the layer onto the slab and lifted it off in several ways, and DFT relaxed only the highest point of the lowest one or two, with the height of its centre held and springs that keep its bonds from stretching far, which can raise it. A point whose layer then moved by over 0.8 Å is passed over, so the easiest way in may be lower. It lay 3.7 Å from the slab, and at -0.23 eV against the free molecule in rev-vdW-DF2. So no clear barrier over the gas was seen, but the potential may hide one further in.", "in_rev-vdW-DF2": {"bonded": "no bond to the slab", "bonded_on_the_clean_face": "Si to 2 Ni and 1 Si; H to 1 Ni (×2)", "bonds_to_the_slab_Å": "none, and the nearest contact is 2.43 Å", "own_bonds_Å": {"Si1–H2": 1.5, "Si1–H3": 1.49, "Si1–H4": 1.5, "Si1–Si5": 2.35, "Si5–H6": 1.51, "Si5–H7": 1.5, "Si5–H8": 1.5}, "bader_charge_e": -0.05, "bader_charges_e": {"Si1": 1.95, "H2": -0.65, "H3": -0.65, "H4": -0.65, "Si5": 1.88, "H6": -0.64, "H7": -0.65, "H8": -0.65}, "work_function_eV": {"the_layer_alone": 4.2, "with_it": 4.2}, "wavenumbers_cm-1": "40 40 59 62 91 129 194 375 401 417 571 597 794 869 874 895 905 911 1968 2121 2133 2138 2140 2158", "to_the_nearest_spectators_Å": ["H3–H(l) 2.56", "Si5–H(l) 3.55"], "structure_Å": "Si1 0.00 0.00 3.35; H2 0.68 -1.23 2.85; H3 -1.34 0.11 2.69; H4 -0.21 -0.14 4.82; Si5 1.33 1.91 2.97; H6 2.22 1.80 1.76; H7 0.49 3.14 2.84; H8 2.25 2.09 4.14; H(l) -2.87 2.12 2.27; H(l) 2.27 5.13 1.82"}, "notes": ["Si2H6* is bound differently on the clean face (Si to 2 Ni and 1 Si; H to 1 Ni (×2)), so the two faces' values are of unlike states."], "doubts": ["Some of these results are doubtful; see the notes after them."], "notes_on_the_results": {"doubts": ["In rev-vdW-DF2 2 of 6 starts of Si2H6* didn't stay as they were. The lowest of those became SiH3SiH2* + H*, 0.52 eV below the given state, which may be short-lived.", "On PET-MAD 6 of 56 starts of Si2H6* broke up, so it may split where it reaches the slab, as most of those starts put it in a ready hole in the layer. Its state is only the lowest that stayed whole.", "In rev-vdW-DF2 3 of 5 starts of Si2H6* on the clean face didn't stay as they were. The lowest of those became SiH3SiH2* + H*, 0.91 eV below the given state, which may be short-lived."]}, "run_times": ["a search for a fragment's layers with the learned potential PET-MAD (154 atoms): 4,420 s on 16 vCPUs (AMD EPYC).", "anneals by molecular dynamics, and relaxations with a learned potential, and not DFT (106 atoms): 54 s on one shared H100.", "relaxations with a learned potential, and not DFT, 2 runs (106 to 114 atoms): 1 to 2 s each on one shared H100.", "rev-vdW-DF2 relaxation of a slab in our DFT code, 8 runs (106 to 114 atoms): 80 to 670 s each on 16 vCPUs (AMD EPYC, Intel Xeon).", "rev-vdW-DF2 single point on a slab in our DFT code, with a search for lower electronic states, 7 runs (106 to 114 atoms): 51 to 564 s each on 16 vCPUs (AMD EPYC, Intel Xeon).", "a search for a fragment's poses with the learned potential PET-MAD (98 atoms): 560 s on 16 vCPUs (AMD EPYC).", "a search for a fragment's poses among spectators with the learned potential PET-MAD (114 atoms): 818 s on 16 vCPUs (AMD EPYC).", "r²SCAN+rVV10 single point on a slab in our DFT code, with a search for lower electronic states, 4 runs (106 to 114 atoms): 167 to 233 s each on 16 vCPUs (AMD EPYC).", "optB88-vdW single point on a slab in our DFT code, with a search for lower electronic states, 4 runs (106 to 114 atoms): 52 to 212 s each on 16 vCPUs (AMD EPYC, Intel Xeon).", "RPBE single point on a slab in our DFT code, with a search for lower electronic states, 4 runs (106 to 114 atoms): 56 to 196 s each on 16 vCPUs (AMD EPYC, Intel Xeon).", "rev-vdW-DF2 force constants of an adsorbate by finite differences in our DFT code, 2 runs (114 atoms): 448 to 572 s each on 16 vCPUs (AMD EPYC, Intel Xeon).", "rev-vdW-DF2 relaxation with a molecule's height held in our DFT code, with the learned potential PET-MAD choosing the steps, 2 runs (114 atoms): 69 to 116 s each on 16 vCPUs (AMD EPYC, Intel Xeon)."]}